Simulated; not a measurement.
{"formula": "MgZn2(AsO4)2", "space_group": "P2_1/c", "property": "point defect", "of": {"defect": "interstitial H"}, "method": {"name": "r²SCAN supercell at one k-point, searched from several starting structures in PBEsol, corrected for its size, and set against HSE06's band edges", "program": "VASP 6.6.1, with our DFT code for the band edges and the permittivity, and pydefect 0.10.1 for the correction"}, "notes": ["Charges from +1 to −1 were calculated, in a supercell of 78 atoms whose images lie 9.9 Å apart. There, at one mean-value k-point, away from Γ, VASP relaxed eleven defect structures with PBEsol, and then, with r²SCAN, the best at each charge that the defect held. A relaxation stops, often at its first step in the second functional, once it is predicted to gain under 4 meV more in the first or 8 meV in the second, and that gain is counted. One that runs out of steps may have up to 50 meV left. The size correction (after Kumagai and Oba) uses a static permittivity of 6.4 to 8.3 by axis.", "Only its likeliest places were calculated, so a lower one may have been missed. Only the nearest neighbours are listed, so longer bonds may be left out. HSE06 often makes so wide a gap too narrow, by a few tenths of an eV or, in the widest, by over 2 eV, so levels may lie further from one edge or both than is given, and one just inside the true gap may be missed. The edges' error also passes into the formation energies of charged states, and of those with a shallow or localised carrier.", "The remaining notes are on the crystal's structure and ground state.", "The gap in r²SCAN is typically 20 to 30% too narrow, by our tests."], "values": {"host_band_gap_eV": 4.89, "stable_charges": [1, -1], "transition_levels": [{"charges": "+1/-1", "above_valence_band_eV": 3.72, "below_conduction_band_eV": 1.17}], "formation_energy_with_fermi_level_at_valence_band_top_eV": {"+1": -2.07, "0": 1.9, "-1": 5.37}, "formation_energy_with_fermi_level_in_mid_gap_eV": 0.38, "growth_for_these_energies": {"favours_the_defect": "most", "chemical_potentials_from_elements_at_0_K_eV": {"H": -0.87}, "in_equilibrium_with": ["solid ZnAs₂O₄ from the Materials Project", "solid Mg₂(AsO₄)(OH) (structure by analogy)", "solid Zn₂(AsO₄)(OH) from the Materials Project"]}, "capture_of_a_carrier": {"charge_before": -1, "captures": "hole", "zero_phonon_line_eV": 3.46, "relaxation_energy_eV": 1.46, "mean_phonon_energy_meV": 54, "huang_rhys_factor": 27.0, "classical_barrier_to_nonradiative_capture_eV": 0.69, "emission_peak_if_radiative_eV": 2.01, "emission_width_at_300_K_eV": 0.75}}, "structure": {"cell": {"a": 5.296, "b": 8.401, "c": 8.871, "beta": 119.76}, "sites": [["Mg", "2a", 0, 0, 0], ["Zn", "4e", 0.0175, 0.1388, 0.6127], ["As", "4e", 0.3536, 0.6939, 0.3062], ["O", "4e", 0.1762, 0.6278, 0.7436], ["O", "4e", 0.2132, 0.5668, 0.1357], ["O", "4e", 0.2753, 0.6365, 0.4595], ["O", "4e", 0.2847, 0.1982, 0.1155]], "relaxed_in": "r²SCAN", "starting_structure": "a calculated one from the Materials Project"}, "ground_state": {"method": "r²SCAN", "program": "our DFT code", "energy_above_hull_meV_per_atom": 0, "magnetic_order": "none"}, "notes_on_the_results": {"notes": ["Aligned by the mean electrostatic potential, HSE06's valence-band top lies 0.90 eV below r²SCAN's, and its conduction-band bottom 0.44 eV above r²SCAN's, whose gap is 3.55 eV with the supercell's settings. Unless it is said below, a deep level stays put while those edges move, so its depth changes by that edge's shift.", "The level (+1/−1) takes more than one electron at once (negative U), and there the charge 0 lies 0.25 eV higher.", "At a charge of +1, it has 1 O at 1.03 Å. At a charge of −1, it has 1 O at 0.97 Å, and one O atom has moved 1.2 Å off its site.", "From H₂ gas at 1000 K and 1 bar, whatever else that would form, H⁺ costs −2.23 eV with the Fermi level at the valence-band top.", "At a charge of −1 the defect can capture a hole from the valence-band top, which frees 3.46 eV. The atoms then move, by 3.9 amu^½ Å in mass-weighted distance, and give 1.46 eV to phonons, so the emission peaks at 2.01 eV. Of that relaxation, 0.36 eV is the correction for the cell's size, mostly for the ions' polarisation beyond it. The motion and its forces are only those within the cell. By the forces that set off that motion, the phonons' mean energy is 54 meV, and so the Huang–Rhys factor is 27. That makes the band 0.66 eV wide at half its height in the cold, and 0.75 eV at 300 K. The two states' parabolas cross 0.69 eV up, which is the classical barrier to capture without light. Any error in HSE06's gap passes into these energies. This capture is at the level (0/−1), 3.46 eV above the valence-band top and 1.43 eV below the conduction-band bottom. That isn't among the levels above, since the state at a charge of 0 misses being stable by 0.25 eV where it comes nearest. In that state, with one unpaired electron and 86% of the atoms' spin on one As and three O, it has 1 O at 0.99 Å. Stiff modes rule the phonons' mean energy, so the Huang–Rhys factor is a lower bound. The hole is taken from its band's edge, though by this method it first traps itself in this crystal, by 0.83 eV, which would lower the zero-phonon line by as much. In our tests in GaN, this method's emission peaks were 0.15 to 0.9 eV too low.", "In r²SCAN the lowest state at a charge of −1 came from the proton's own structure, and lies 0.80 eV below the best from the other starting structures. From +1 to that state the H stays bonded to O, and one As–O bond lengthens from 1.80 to 2.77 Å.", "H is bonded at −1 as it is at +1, so it isn't a hydride there, and the two electrons are on the host.", "H₂ and O₂ are taken as no richer than at 1000 K and 1 bar, and all else is at 0 K. Steam and hydrogen's other gaseous compounds are counted only as solids at 0 K, so in a crystal that hydrogen reduces easily the true formation energy is higher. With the Fermi level less than 2.07 eV above the valence-band top its energy is below zero, so it would form until it had pushed the Fermi level back."], "on_the_method": {"known_error": "This sort of defect wasn't checked systematically, but donors' levels deeper than 0.1 eV were 0.4 eV from measured ones on average, and anion vacancies' 0.6 eV; formation energies were 0.5 eV off for Schottky and Frenkel pairs, nearly all in halides, and a like calculation of neutral oxygen vacancies was 0.8 eV off."}}, "run_times": {"this_property": ["Our DFT code, r²SCAN single point (26 atoms, 36 k-points): 28 s on 4 vCPUs (Intel Xeon).", "Our DFT code, HSE06 single point with band energies (26 atoms, 20 k-points, bands at 4 k-points): 2.4 min on 16 vCPUs (Intel Xeon).", "Our DFT code, r²SCAN single point with band energies (26 atoms, 60 k-points, bands at 4 k-points): 6 s on 16 vCPUs (AMD EPYC).", "Our DFT code, r²SCAN DFPT Γ-point phonons, permittivity and Born charges with their ground state (26 atoms, 36 k-points, further k-points of its own for the field's response): 1.9 min on 16 vCPUs (Intel Xeon).", "pydefect, finite-size charge corrections, 13 runs: 2 to 3 s each on 4 vCPUs (AMD EPYC), summing to 33 s.", "Its runs, timed or not, include those on the perfect crystal, and any on an element, but not those behind its hull of competing phases."]}}